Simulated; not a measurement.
{"formula": "Zr2MnNi9", "space_group": "P4/mmm", "property": "orbital make-up of the electronic states", "method": {"name": "r²SCAN, with Löwdin's projections of the states", "program": "our DFT code", "known_error": "In our tests on 61 crystals, our DFT code and VASP agreed within 0.05 eV on a centre and 1 point on a share nine times in ten, but another choice of orbitals often changes a share by 10 to 60% of itself, and typically moves a centre by 0.1 eV, or by 0.3 for an early metal's d and 0.7 for a metal's p."}, "notes": ["Our DFT code projects the states on free atoms' orbitals, made orthogonal by Löwdin's method, and our own script averages over energy, so counts and shares are approximate.", "A shell's centre is the mean energy of the middle 80% of its filled states, over all its element's atoms, and its marks are the means around their 10% and 90% points. Its count includes its share of the bonds, so a formally empty shell has one too.", "Energies are from the Fermi level, and states are counted down to −12 eV, or −17 for Zr 4d. A shell may have gaps between its marks, so its centre is a mean and needn't be a level. Weight in a distant band can pull a mark far out, and the centre too.", "Densities of states are of both spins, and are converged to about 5%, except beside narrow peaks and in dips. Those at the Fermi level are averaged over about 0.1 eV, so beside a steep edge they take in its tail.", "The rest of the states lies in shells that aren't named, such as most elements' outer s, or in no orbital, as between the atoms. Most metals' empty p shells aren't projected on, so their neighbours' counts and shares take in part of that weight.", "The remaining notes are on the crystal's structure and ground state.", "r²SCAN can give a metal moments that are too large, or that the real one lacks, and can choose the wrong order."], "caution": "The crystal's structure or ground state is in some doubt; see the notes after the results.", "values": {"filled_shells": {"Zr 4d": {"electrons_per_atom": 3.3, "centre_eV": -3.18, "lower_mark_eV": -4.9, "upper_mark_eV": -1.1}, "Mn 3d": {"electrons_per_atom": 5.6, "centre_eV": -2.68, "lower_mark_eV": -4.5, "upper_mark_eV": -0.8}, "Ni 3d": {"electrons_per_atom": 8.8, "centre_eV": -2.06, "lower_mark_eV": -3.7, "upper_mark_eV": -0.8}}, "states_at_the_fermi_level_per_eV_per_atom": 0.4, "mean_states_per_eV_per_atom_in_ranges_from_the_fermi_level": {"−1.5 to 0 eV": 1.67, "−0.3 to 0 eV": 0.51, "0 to 0.3 eV": 0.4, "0 to 1.5 eV": 0.61}, "shares_at_the_fermi_level_percent": {"Ni 3d": 69, "Zr 4d": 9, "Mn 3d": 5, "the rest": 17}, "states_at_the_fermi_level_per_eV_per_atom_of_its_element": {"Zr 4d": 0.22, "Mn 3d": 0.25, "Ni 3d": 0.37}}, "structure": {"cell": {"a": 3.678, "c": 10.926}, "sites": [["Zr", "2g", 0, 0, 0.3267], ["Mn", "1a", 0, 0, 0], ["Ni", "1c", 0.5, 0.5, 0], ["Ni", "2e", 0, 0.5, 0.5], ["Ni", "2h", 0.5, 0.5, 0.3301], ["Ni", "4i", 0, 0.5, 0.1564]], "relaxed_in": "r²SCAN", "starting_structure": "a calculated one from the Alexandria database"}, "ground_state": {"method": "r²SCAN", "program": "our DFT code", "energy_above_hull_meV_per_atom": 43, "magnetic_order": "ferromagnetic", "kind_of_order_is_decided_in_this_method": false}, "notes_on_the_results": {"notes": ["Within 1.5 eV of the Fermi level the density of states, per eV and atom and averaged over about 0.1 eV, is highest (2.92) at the lower end of that range. Within 1.5 eV of the Fermi level it is lowest (0.061) at +0.50 eV.", "The remaining notes are on the crystal's structure and ground state.", "The magnetic order is undecided, since the lowest states are too close to rank with confidence."]}, "run_times": {"this_property": ["Our DFT code, r²SCAN single point with density of states (12 atoms, 400 k-points, 1,944-point k-mesh for the density of states, spin-polarised): 1.7 min on 16 vCPUs (Intel Xeon)."]}}